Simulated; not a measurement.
{"formula": "ScPd5Al2", "space_group": "I4/mmm", "property": "plasma frequency and Fermi velocity", "method": {"name": "r²SCAN", "program": "The DFT code and BoltzTraP2 26.3.1", "known_error": "In our tests on 28 metals, its plasma frequencies missed the measured ones by 13% in the median and were mostly too high, most of all in the magnets Fe and FeSn, at 1.7 and 2.6 times the measured."}, "notes": ["BoltzTraP2 interpolated the bands from 161 irreducible k-points. The sums over the Fermi surface are at 300 K, without spin–orbit coupling. The plasma frequency is Drude's, unscreened. All electrons are taken to have one mean free path λ, which isn't calculated. Correlations that make electrons heavier are left out."], "values": {"plasma_frequency_eV": 4.04, "rms_fermi_velocity_1e5_m_per_s": 6.44, "resistivity_times_mean_free_path_1e-16_ohm_m2": 20.8, "lowest_plasma_frequency_eV": 3.24, "highest_plasma_frequency_eV": 4.38, "resistivity_times_mean_free_path_along_best_axis_1e-16_ohm_m2": 17.5, "resistivity_times_mean_free_path_along_worst_axis_1e-16_ohm_m2": 33.3}, "structure": {"cell": {"a": 4.045, "c": 14.6}, "sites": [["Sc", "2a", 0, 0, 0], ["Pd", "2b", 0, 0, 0.5], ["Pd", "8g", 0, 0.5, 0.14], ["Al", "4e", 0, 0, 0.2532]], "relaxed_in": "r²SCAN", "starting_structure": "a calculated one, made by putting other elements into a structure from the Materials Project or the Crystallography Open Database and relaxing it with the learned potential PET-OMat"}, "ground_state": {"method": "r²SCAN", "program": "dft", "energy_above_hull_meV_per_atom": 0, "magnetic_order": "none"}, "notes_on_the_results": {"notes": ["The plasma frequency is 4.38 eV in the ab plane and 3.24 along c, with a root mean square of 4.04. On their own k-mesh, these sums have 0.22 states per eV and atom at the Fermi level.", "The resistivity times λ is 17.5 × 10⁻¹⁶ Ω m² in the ab plane and 33.3 along c, with a harmonic mean of 20.8."]}, "run_times": {"this_property": ["r²SCAN single point with band energies, 2 runs (8 atoms, 400 k-points): 11 s (bands at 65 k-points) and 17 s (bands at 161 k-points) on 4 vCPUs (AMD EPYC).", "r²SCAN single point with band energies (8 atoms, 400 k-points, bands at 320 k-points): 12 s on 16 vCPUs (AMD EPYC).", "BoltzTraP2, band interpolation and Boltzmann transport, 2 runs (8 atoms, 4 bands): 5 s (65 irreducible k-points) and 6 s (161 irreducible k-points) on 4 vCPUs (AMD EPYC).", "Together these used 5.8 vCPU-minutes."]}}